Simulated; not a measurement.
{"material": "amorphous C₃₈Si₃₂H₃₀ at 2.002 g/cm³", "family": "covalent amorphous films", "design": {"base": "C", "second": "H", "second_percent": 30, "third": "Si", "third_percent": 32, "fourth": null, "fourth_percent": 0, "packing": 85}, "nominal_atomic_percent": {"C": 38.0, "H": 30.0, "Si": 32.0}, "method": "One cell of this glass, which learned potentials quenched from the melt and DFT then relaxed. One cell's values scatter about the glass's. Springs hindered gas molecules from forming while it was hot, and where there is Si they also hinder any O from bonding to C or H. The density is an input. So fast a quench leaves far more dangling bonds than a real film has, and the composition may really crystallise or unmix. VASP then calculated the cells in r²SCAN+rVV10 at one k-point, without spin. A cell counts as relaxed if no force is over 0.15 eV/Å. A learned potential proposes how the ions follow a strain or a field, and directions in which it slides are pinned. That can leave one cell's modulus a fifth too high. The moduli are Voigt's averages, an upper bound. Neighbours are counted within 0.4 Å of the sum of their covalent radii but not across four-membered rings, and their means are over the atoms other than hydrogen. The mean bond length averages each kind of bond's median, and leaves out bonds to hydrogen. The formation energy is from the elements' crystals and molecules, whose runs had their own cutoff and k-meshes, with no correction. The electrons' responses are plain r²SCAN's. The spectrum is of independent electrons on a finer mesh, with the empty bands raised by HSE06's shift. The index is at 633 nm, from ε∞ in a finite field, with that spectrum's dispersion. A defect's absorption can pull a cell's index below √ε∞.", "check_against_measurements": {"summary": "Against measurements on deposited films, at their measured densities, this method's mean error, and its root-mean-square error in a change, were: Young's modulus 15% high and 31% (9 cases, and 4 with no value); index 31% high and 76% (10 cases, and 7 with no value); dielectric constant κ 4% low and 23% (13 cases, and 1 with no value). Over amorphous materials of all sorts, they were 1% high and 2% for 50 bond lengths, and 1% high and 13% for 53 coordination numbers. The index did no better than predicting no change. No formation energy or thermal conductivity was compared.", "properties": {"Young's modulus": {"bar": "missed, with an error in a change of 31%, against a bar of 22% and 143% for predicting no change", "least_change_taken_as_resolved": "37%"}, "dielectric constant κ": {"bar": "missed, with an error in a change of 23%, against a bar of 15% and 40% for predicting no change", "least_change_taken_as_resolved": "27%"}, "mean bond length": {"bar": "missed, with an error in a change of 2.7% among films, against a bar of 2% and 22% for predicting no change", "least_change_taken_as_resolved": "4%"}, "mean coordination number": {"bar": "missed, with an error in a change of 13% (15% among films), against a bar of 10% and 69% for predicting no change", "least_change_taken_as_resolved": "17%"}}, "failed": {"refractive index": "an error in a change of 76%, against a bar of 3.5% and 18% for predicting no change"}}, "atoms_in_the_cell": {"C": 48, "H": 38, "Si": 40}, "density_g_per_cm3": 2.002, "youngs_modulus_gpa": 121.35, "mean_coordination": 3.864, "mean_bond_length_angstrom": 1.889, "formation_energy_ev_per_atom": 0.091, "pressure_gpa": -4.363, "bulk_modulus_gpa": 61.965, "shear_modulus_gpa": 51.699, "hse06_gap_between_levels_at_gamma_ev": 0.271, "failures": ["It gave no response to a field. Its gap in r²SCAN is under 0.25 eV, which is too narrow for a finite field."], "structure_from_the_learned_potential": {"cubic_cell_side_angstrom": 11.297, "positions_angstrom": {"C": [[6.219, 4.245, 2.737], [2.799, 1.978, 9.865], [2.517, 7.428, 2.996], [6.764, 8.213, 3.669], [7.652, 1.615, 5.839], [8.835, 0.162, 9.399], [5.386, 0.728, 6.76], [6.909, 0.509, 6.694], [6.091, 9.692, 8.632], [9.015, 3.188, 2.637], [1.365, 5.934, 5.416], [6.118, 3.469, 7.787], [8.457, 8.134, 9.409], [3.936, 8.561, 10.541], [6.59, 8.83, 0.433], [7.167, 1.203, 1.007], [0.416, 1.157, 7.752], [4.552, 9.583, 5.631], [6.166, 6.592, 9.681], [1.654, 3.141, 5.604], [5.503, 2.389, 4.727], [2.146, 11.15, 0.556], [0.995, 3.996, 8.618], [9.521, 0.581, 3.026], [4.174, 5.101, 6.08], [6.887, 7.562, 6.561], [3.09, 10.445, 8.635], [5.861, 1.068, 9.668], [7.864, 7.167, 3.812], [10.893, 2.066, 10.539], [1.041, 2.238, 2.599], [7.008, 2.025, 4.435], [3.204, 4.428, 3.25], [1.813, 5.274, 8.396], [4.117, 1.984, 1.644], [4.783, 1.191, 5.402], [5.034, 0.137, 10.703], [5.066, 10.501, 2.526], [4.747, 6.239, 1.162], [3.138, 2.016, 8.312], [7.477, 4.564, 5.566], [9.304, 3.067, 8.122], [5.451, 3.787, 10.852], [9.547, 10.056, 0.376], [10.198, 1.695, 0.341], [2.139, 3.994, 0.35], [3.16, 7.427, 7.721], [2.571, 0.258, 3.76]], "H": [[9.168, 7.36, 9.082], [2.189, 10.127, 0.934], [2.291, 0.169, 6.283], [0.622, 4.946, 2.431], [11.105, 7.104, 3.464], [0.212, 0.961, 4.899], [0.008, 0.839, 6.784], [7.141, 10.845, 6.192], [9.378, 6.458, 5.987], [1.424, 8.497, 9.572], [4.129, 10.064, 2.131], [8.861, 3.859, 1.787], [10.577, 10.18, 0.718], [10.111, 5.684, 8.27], [2.232, 5.042, 0.048], [8.844, 3.464, 9.038], [8.848, 7.623, 3.65], [10.535, 4.285, 4.492], [0.342, 7.569, 7.366], [7.787, 6.4, 3.034], [1.796, 5.854, 9.326], [3.772, 1.54, 5.633], [8.676, 1.256, 5.69], [2.617, 8.374, 2.463], [7.938, 2.952, 10.364], [9.03, 9.374, 1.04], [3.356, 8.773, 0.144], [9.646, 10.852, 2.696], [3.769, 8.809, 5.586], [9.695, 0.594, 4.103], [8.152, 6.507, 0.496], [0.943, 8.585, 4.886], [10.822, 9.531, 9.256], [4.462, 6.081, 5.668], [3.528, 5.991, 10.202], [1.108, 0.005, 0.249], [1.883, 10.697, 3.778], [5.93, 5.186, 3.234]], "Si": [[3.681, 5.662, 7.91], [3.562, 6.147, 2.488], [2.813, 8.619, 9.034], [4.588, 6.878, 10.756], [6.227, 9.047, 2.173], [2.471, 1.034, 2.041], [7.94, 1.556, 2.711], [1.119, 7.29, 4.155], [10.477, 2.004, 2.203], [1.674, 3.936, 2.166], [5.028, 1.928, 8.144], [6.084, 8.531, 5.307], [0.18, 4.486, 5.617], [2.696, 4.646, 5.06], [1.554, 6.723, 7.157], [1.618, 2.722, 7.433], [5.588, 4.833, 9.123], [5.656, 3.994, 5.993], [6.677, 2.335, 10.794], [7.445, 7.445, 10.857], [7.687, 3.713, 3.88], [5.738, 4.824, 1.064], [7.827, 3.196, 6.932], [10.625, 4.366, 7.821], [4.305, 10.987, 4.311], [6.851, 7.98, 8.33], [5.472, 9.623, 10.451], [9.462, 9.671, 9.821], [1.227, 3.038, 10.266], [3.213, 0.179, 10.303], [7.136, 0.026, 8.603], [2.136, 0.377, 7.743], [10.179, 1.487, 8.854], [5.393, 0.568, 1.216], [7.937, 6.411, 5.594], [1.391, 1.688, 4.392], [8.764, 0.448, 0.046], [4.664, 3.159, 3.104], [3.73, 2.995, 11.289], [4.686, 10.321, 7.438]]}}, "structure_relaxed_by_dft": {"cubic_cell_side_angstrom": 11.297, "positions_angstrom": {"C": [[6.223, 4.245, 2.75], [2.81, 1.973, 9.86], [2.555, 7.445, 3.02], [6.741, 8.215, 3.697], [7.647, 1.6, 5.835], [8.852, 0.143, 9.388], [5.395, 0.738, 6.755], [6.917, 0.492, 6.678], [6.091, 9.696, 8.635], [9.008, 3.189, 2.633], [1.361, 5.938, 5.401], [6.133, 3.472, 7.798], [8.454, 8.135, 9.395], [3.961, 8.563, 10.565], [6.602, 8.797, 0.447], [7.166, 1.191, 0.993], [0.418, 1.167, 7.739], [4.516, 9.592, 5.65], [6.151, 6.596, 9.677], [1.638, 3.157, 5.599], [5.488, 2.379, 4.73], [2.137, 11.155, 0.541], [0.978, 4.01, 8.615], [9.519, 0.586, 3.028], [4.169, 5.08, 6.101], [6.836, 7.542, 6.57], [3.091, 10.442, 8.617], [5.877, 1.071, 9.653], [7.855, 7.181, 3.835], [10.895, 2.071, 10.53], [1.041, 2.254, 2.591], [6.997, 2.013, 4.43], [3.202, 4.442, 3.246], [1.821, 5.293, 8.416], [4.119, 1.992, 1.638], [4.779, 1.188, 5.404], [5.049, 0.139, 10.702], [5.045, 10.492, 2.523], [4.768, 6.24, 1.165], [3.143, 2.009, 8.283], [7.478, 4.548, 5.569], [9.302, 3.056, 8.113], [5.474, 3.788, 10.855], [9.557, 10.038, 0.358], [10.195, 1.698, 0.344], [2.15, 4.007, 0.339], [3.141, 7.366, 7.782], [2.568, 0.272, 3.75]], "H": [[9.163, 7.358, 9.066], [2.142, 10.129, 0.929], [2.293, 0.138, 6.251], [0.622, 4.976, 2.422], [11.122, 7.121, 3.436], [0.198, 0.985, 4.899], [0.009, 0.846, 6.77], [7.129, 10.82, 6.169], [9.343, 6.49, 6.043], [1.435, 8.437, 9.571], [4.1, 10.087, 2.105], [8.865, 3.88, 1.793], [10.584, 10.191, 0.714], [10.08, 5.674, 8.287], [2.225, 5.06, 0.039], [8.835, 3.456, 9.028], [8.837, 7.671, 3.72], [10.522, 4.291, 4.48], [0.345, 7.6, 7.331], [7.824, 6.451, 3.013], [1.79, 5.872, 9.347], [3.762, 1.528, 5.644], [8.68, 1.257, 5.673], [2.748, 8.428, 2.584], [7.965, 2.94, 10.374], [9.064, 9.329, 1.021], [3.399, 8.78, 0.184], [9.643, 10.849, 2.711], [3.694, 8.856, 5.619], [9.677, 0.625, 4.11], [8.201, 6.459, 0.456], [0.973, 8.606, 4.895], [10.845, 9.483, 9.21], [4.456, 6.063, 5.69], [3.512, 5.992, 10.188], [1.105, 0.047, 0.214], [1.859, 10.722, 3.779], [5.942, 5.192, 3.248]], "Si": [[3.699, 5.557, 7.928], [3.598, 6.153, 2.507], [2.833, 8.651, 9.083], [4.574, 6.862, 10.755], [6.217, 9.056, 2.182], [2.463, 1.044, 2.027], [7.924, 1.544, 2.7], [1.126, 7.31, 4.151], [10.477, 2.015, 2.2], [1.676, 3.957, 2.156], [5.037, 1.937, 8.146], [6.005, 8.517, 5.329], [0.168, 4.48, 5.609], [2.7, 4.644, 5.058], [1.509, 6.696, 7.12], [1.613, 2.731, 7.435], [5.611, 4.803, 9.129], [5.661, 3.971, 6.0], [6.687, 2.327, 10.786], [7.464, 7.399, 10.841], [7.686, 3.701, 3.881], [5.765, 4.815, 1.074], [7.826, 3.171, 6.938], [10.609, 4.365, 7.819], [4.295, 10.991, 4.3], [6.83, 7.983, 8.359], [5.488, 9.638, 10.452], [9.49, 9.664, 9.798], [1.229, 3.039, 10.264], [3.225, 0.187, 10.305], [7.151, 0.032, 8.588], [2.132, 0.374, 7.711], [10.179, 1.486, 8.846], [5.383, 0.579, 1.22], [7.918, 6.384, 5.599], [1.385, 1.703, 4.384], [8.774, 0.441, 0.039], [4.658, 3.154, 3.103], [3.738, 3.007, 11.284], [4.694, 10.356, 7.451]]}}, "run_times": ["melt and quenches on learned NEPs in LAMMPS, and an anneal on PET-MAD-S 1.6, 6 runs (126 to 128 atoms): 6,171 to 7,157 s each on 4 vCPUs (AMD EPYC).", "r²SCAN+rVV10 relaxation in VASP, 6 runs (126 to 128 atoms): 416 to 8,361 s each on 16 vCPUs (AMD EPYC, Intel Xeon).", "r²SCAN response to a field in VASP, with no result, 3 runs: 87 to 117 s each on 16 vCPUs (AMD EPYC).", "r²SCAN+rVV10 elastic constants in VASP, 6 runs (126 to 128 atoms): 945 to 1,803 s each on 16 vCPUs (AMD EPYC, Intel Xeon).", "HSE06 levels in VASP, 4 runs (126 to 127 atoms): 116 to 2,087 s each on 16 vCPUs (AMD EPYC).", "r²SCAN optical spectrum in VASP, 4 runs (126 to 127 atoms): 496 to 953 s each on 16 vCPUs (AMD EPYC, Intel Xeon).", "r²SCAN response to a field in VASP (127 atoms): 1,743 s on 16 vCPUs (AMD EPYC).", "r²SCAN response to a field in VASP (again, by damped steps, as the Born charges had missed their sum rule) (127 atoms): 4,409 s on 16 vCPUs (AMD EPYC).", "r²SCAN+rVV10 force constants in VASP (127 atoms): 966 s on 16 vCPUs (AMD EPYC)."]}